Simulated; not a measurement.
{"step": "RuCl4* + Zn* → RuCl3* + ZnCl*", "covered_by": "Zn*, 16 in the cell, or 15.7 a nm²", "face": "Ru(0001)", "about": "Part of a network of reactions for the thermal atomic layer deposition of Ru on itself. The slab was cut from the crystal at rev-vdW-DF2's lattice (a = 2.711, c = 4.276 Å), and is 6.4 Å thick, with its lowest 50% of atoms held. In rev-vdW-DF2's tests of this slab with Cl, CO and an adatom, a finer k-mesh than the energies' moved an energy of adsorption by up to 0.01 eV (0.5%), a wider cell (where the site was the same) by 0.01 eV (0.6%), and more held layers by 0.07 eV (3.3%), where the percentages are of those energies' mean size.", "method": "Plane-wave PAW DFT in our DFT code. rev-vdW-DF2 made the structures and vibrations, from starts that learned potentials proposed, and r²SCAN+rVV10, optB88-vdW and RPBE are single points on those structures. optB88-vdW is close kin to rev-vdW-DF2, so their agreement shows little. RPBE has no dispersion, so it binds large fragments too weakly, to the slab and to each other. A star marks what is adsorbed. Energies are electronic, with no zero-point energy unless they say so. PET-MAD ran with D3 dispersion. The slab is Ru64, with its lowest 32 atoms held, in a cell of 1.02 nm² by 25 Å, with a dipole correction. Its k-mesh is 2×2 shifted for structures and 3×3 shifted for energies, which are extrapolated from a Gaussian smearing of 0.2 eV. Each energy had a search for lower electronic states. rev-vdW-DF2's also tested for a magnet, and the other methods have spin only where it found one. In a bond or a structure the slab's atoms are marked (s) and the layer's (l), and z is from the slab's highest atom under the layer alone. Atoms count as bonded within 1.22 times the sum of their covalent radii plus 0.1 Å, and hollows of different stacking aren't told apart. Wavenumbers are with the slab held still, so by the reduced mass the stretch of a bond to one of its atoms is too low, by up to about half where that atom is much the lighter. The layer is held still too, so the stretch of a heavy atom's bond to one of its light atoms can be several times too low. The layer serves as the surface. Its atoms stay near their places in the lowest arrangement found in which all touch the slab, and none of the slab's moves by over about 1.8 Å. Each energy is taken against that layer alone. Whatever the equation names is added to the whole layer. Whether such a layer would form, or last at a process's temperature, isn't tested here. Each reactant and product is at its lowest found, in a cell of its own with the whole layer.", "the_layer_alone_in_rev-vdW-DF2": {"copies_by_their_bonds": {"Zn to 3 Ru": 16}, "contacts_of_bonding_length_between_copies": {"Zn–Zn": 48}}, "search": "The learned potential PET-MAD began 36 scans and 80 guesses with the bonds half made, and refined the lowest. DFT tried 2 of its lowest paths, and a lower one may exist. Moves between sites are taken to be faster than the step.", "known_errors": ["Against 15 barriers of small molecules on Ru, Rh, Ir and NiAl, derived from measurements (three are those of functionals that match molecular beams, one of them RPBE), the mean absolute error was 0.41 eV (46% of the mean size) in rev-vdW-DF2, 0.50 (55%) in r²SCAN+rVV10, 0.35 (39%) in optB88-vdW and 0.16 (18%) in RPBE. On average rev-vdW-DF2 put the 7 from the gas 0.56 eV (77%) too low, the 5 splittings on the surface 0.29 eV (31%) too low and the 3 recombinations 0.28 eV (22%) too high. In rev-vdW-DF2, 29 differences between them of over 0.2 eV (0.87 on average) were 58% off, and 86% had the right sign. So rev-vdW-DF2 missed our pass mark (0.2 eV and 25%, with differences under 50% off and 85% right in sign). RPBE met it. Trends between faces are barely tested. No measured case had a halogen, a precursor or a large ligand, or was on Mo or a silicide.", "In all 26 whole reactions that were checked against tabulated enthalpies (of metal halides, carbonyls and RuO₄), all four methods put the way from the gaseous precursor to the film too far uphill, by a mean 1.6 to 1.9 eV a molecule (47% to 57% of the mean size). Their spread doesn't show this error, and how it's shared among the steps is unknown.", "That check is of clean faces. Among spectators only two values were checked, water's binding among O on Ru and CO's barrier to burning among O on Rh (with 0.44 of a layer, against the measured 0.5), and the mean absolute error was 0.18 eV (20% of the mean size) in rev-vdW-DF2, 0.33 (37%) in r²SCAN+rVV10, 0.18 (21%) in optB88-vdW and 0.27 (30%) in RPBE. These are too few for a pass.", "A lower arrangement may exist. A fragment that is no step's reactant has seldom had such a start.", "Of 161 random states and tops on covered faces, a search twice as long from another seed found one lower by over 0.1 eV for 29 (18%), by 1.12 eV at most, and only a higher one for 25. It found one for 1 of the 2 that had none.", "In 14 random cases with no spin in the narrower cells, VASP's r²SCAN+rVV10 gave the saddles' heights over their two ends within 0.008 eV of this program's on average (1.0% of their mean size), and 0.04 eV at worst."], "outcome": "On the lowest proposed path DFT couldn't converge this step's saddle, so the barrier is only an estimate, which may be too high or too low. The top is no stationary point: DFT relaxed it with its reacting coordinates held where PET-MAD's path was highest, and with springs on any other bond within the adsorbate that was about to part. Its distances from the slab were held too, as a first relaxation slid away from that point or was otherwise unsound. ", "top_above_the_reactants_eV": {"clean": {"r²SCAN+rVV10": 0.82, "optB88-vdW": 0.77, "RPBE": 0.36}}, "in_rev-vdW-DF2": {"apart": {"RuCl4*": "Ru to 3 Zn; Cl to 1 Zn (×2); Cl to 2 Zn (×2)", "Zn*": "Zn to 3 Zn", "ZnCl*": "Zn to 3 Zn"}, "at_the_top": {"bonds_to_the_slab_Å": {"Ru1–Zn(l)": [2.48, 2.59, 2.63], "Cl2–Zn(l)": [2.5], "Cl4–Zn(l)": [2.44], "Cl5–Zn(l)": [2.39], "Zn6–Zn(l)": [2.48, 2.54, 2.79]}, "own_bonds_Å": {"Ru1–Cl2": 2.33, "Ru1–Cl4": 2.36, "Ru1–Cl5": 2.4, "Cl3–Zn6": 2.12}, "bader_charge_e": -1.23, "bader_charges_e": {"Ru1": 0.35, "Cl2": -0.46, "Cl3": -0.54, "Cl4": -0.51, "Cl5": -0.51, "Zn6": 0.45}, "work_function_eV": {"the_layer_alone": 4.74, "with_it": 5.86}, "wavenumbers_cm-1": "12i 9 30 39 45 47 59 106 118 121 129 144 159 195 249 291 294 395"}}, "notes": ["The equation's Zn* is a further atom on the whole layer, which is often bound more weakly than the layer's own, and its coverage isn't the layer's. Handing the same piece to the layer's own atoms is another step, the plain splitting.", "Where a top lies below the reactants or the products, the barrier is only the rise to the higher of those."], "doubts": ["Some of these results are doubtful; see the notes after them."], "notes_on_the_results": {"doubts": ["On PET-MAD 47 of 112 starts of RuCl4* on the clean face broke up, so it may split as it lands. Its state is only the lowest that stayed whole.", "In rev-vdW-DF2 2 of 5 starts of ZnCl* on the clean face didn't stay as they were. The lowest of those became Zn* + Cl*, 0.57 eV below the given state, which may be short-lived.", "On the clean face, the new bond has already formed in the minimum before the top. DFT didn't follow the way there, so the barrier may be too low."]}, "run_times": ["a search for a fragment's layers with the learned potential PET-MAD (82 atoms): 614 s on 16 vCPUs (AMD EPYC).", "anneals by molecular dynamics, and relaxations with a learned potential, and not DFT (80 atoms): 106 s on one shared H100.", "relaxations with a learned potential, and not DFT (80 atoms): 1 s on one shared H100.", "rev-vdW-DF2 relaxation of a slab in our DFT code, 2 runs (80 atoms): 33 to 37 s each on 16 vCPUs (AMD EPYC).", "rev-vdW-DF2 single point on a slab in our DFT code, with a search for lower electronic states, 4 runs (80 to 86 atoms): 26 to 933 s each on 16 vCPUs (AMD EPYC, Intel Xeon).", "a search for a fragment's poses with the learned potential PET-MAD (85 atoms): 597 s on 16 vCPUs (AMD EPYC).", "a search for a step's saddles with the learned potential PET-MAD (86 atoms): 5,316 s on 16 vCPUs (Intel Xeon).", "rev-vdW-DF2 search for a saddle and its ends in our DFT code, with the learned potential PET-MAD choosing the steps (86 atoms): 4,243 s on 16 vCPUs (Intel Xeon).", "r²SCAN+rVV10 single point on a slab in our DFT code, with a search for lower electronic states, 2 runs (80 to 86 atoms): 198 to 443 s each on 16 vCPUs (Intel Xeon).", "optB88-vdW single point on a slab in our DFT code, with a search for lower electronic states, 2 runs (80 to 86 atoms): 58 to 60 s each on 16 vCPUs (AMD EPYC).", "RPBE single point on a slab in our DFT code, with a search for lower electronic states, 2 runs (80 to 86 atoms): 82 to 85 s each on 16 vCPUs (Intel Xeon).", "rev-vdW-DF2 relaxation of a held top in our DFT code, with the learned potential PET-MAD choosing the steps (86 atoms): 188 s on 16 vCPUs (Intel Xeon).", "rev-vdW-DF2 force constants of an adsorbate by finite differences in our DFT code (86 atoms): 793 s on 16 vCPUs (Intel Xeon)."]}